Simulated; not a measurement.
{"formula": "MgCu2Ga4", "space_group": "C2/m", "property": "Bader charges", "method": {"name": "r²SCAN, with Bader's analysis of the density", "program": "our DFT code", "known_error": "In our tests on over 100 crystals, our DFT code's and VASP's mean charges of an element differed by 0.01 e in the median, and by about 0.3 e at most, in perchlorates, where our DFT code's match a calculation with all the electrons."}, "notes": ["A Bader charge is not an oxidation state: in a salt it's usually smaller, and in an alloy it also counts how the atoms share the space.", "Our own script averages the atoms' charges, and gives any maximum of the density on a bond between two like atoms of a non-metal or metalloid to those atoms.", "Electrons between the atoms, as in an electride, count as an atom's unless the density has a maximum there."], "structure": {"cell": {"a": 8.352, "b": 6.234, "c": 4.869, "beta": 119.05}, "sites": [["Mg", "2a", 0, 0, 0], ["Cu", "4i", 0.4519, 0, 0.7053], ["Ga", "8j", 0.1871, 0.2064, 0.7057]], "relaxed_in": "r²SCAN", "starting_structure": "a calculated one from the Alexandria database"}, "values": {"mean_charges_e": {"Mg": 1.58, "Cu": -0.17, "Ga": -0.31}, "mean_basin_volumes_Å3": {"Mg": 6.7, "Cu": 14.3, "Ga": 18.9}}, "ground_state": {"method": "r²SCAN", "program": "our DFT code", "energy_above_hull_meV_per_atom": 130, "magnetic_order": "none"}, "run_times": {"this_property": ["Our DFT code, r²SCAN single point with Bader charges (7 atoms, 810 k-points): 8 s on 16 vCPUs (AMD EPYC)."]}}